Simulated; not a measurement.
{"material": "amorphous Zr₃₆Hf₂₃Al₂₂Si₁₉ oxynitride with 37% N", "family": "amorphous high-κ oxides", "design": {"base": "Zr", "second": "Si", "second_percent": 19, "third": "Hf", "third_percent": 23, "fourth": "Al", "fourth_percent": 22, "nitrogen": 37}, "nominal_atomic_percent": {"Al": 8.48, "Hf": 8.86, "N": 22.74, "O": 38.72, "Si": 7.32, "Zr": 13.87}, "method": "One cell of this glass, which learned potentials quenched from the melt and DFT then relaxed. One cell's values scatter about the glass's. Springs kept the hot anions from pairing. So fast a quench leaves more disorder than a real glass has, and the composition may really crystallise or unmix. VASP then calculated the cells in r²SCAN+rVV10 at one k-point, without spin. A cell counts as relaxed if no force is over 0.15 eV/Å. A learned potential proposes how the ions follow a strain or a field, and directions in which it slides are pinned. That can leave one cell's modulus a fifth too high. The moduli are Voigt's averages, an upper bound. Neighbours are counted within 1.32 times the cation's usual distance to its three nearest anions, and their means are over the cations. The mean bond length averages each kind of bond's median. The formation energy is from the elements' crystals and molecules, whose runs had their own cutoff and k-meshes, with no correction. The electrons' responses are plain r²SCAN's. The spectrum is of independent electrons on a finer mesh, with the empty bands raised by HSE06's shift. Tauc's line is fitted where α is 30,000 to 200,000 per cm, and no gap is given where it ends well below the cells' lowest transitions. The index is at 633 nm, from ε∞ in a finite field, with that spectrum's dispersion.", "check_against_measurements": {"summary": "Against measurements on dense films and bulk glasses of oxides and oxynitrides, this method's mean error, and its root-mean-square error in a change, were: density 1% low and 5% (45 cases); Young's modulus 18% low and 21% (29 cases); index 1% high and 3% (34 cases); dielectric constant κ 3% low and 37% (76 cases); Tauc gap 13% low and 23% (31 cases, and 1 with no value). Over amorphous materials of all sorts, they were 1% high and 2% for 50 bond lengths, and 1% high and 13% for 53 coordination numbers. No formation energy or thermal conductivity was compared.", "properties": {"density": {"bar": "met", "least_change_taken_as_resolved": "12%"}, "Young's modulus": {"bar": "missed, with an error in a change of 21% (23% among films), against a bar of 11% and 64% for predicting no change", "least_change_taken_as_resolved": "26%"}, "refractive index": {"bar": "missed, with an error in a change of 4.1% among films, against a bar of 3.5% and 19% for predicting no change", "least_change_taken_as_resolved": "7%"}, "dielectric constant κ": {"bar": "missed, with an error in a change of 37% (45% among films), against a bar of 15% and 90% for predicting no change", "least_change_taken_as_resolved": "57%"}, "Tauc gap": {"bar": "missed, with an error in a change of 23%, against a bar of 9% and 39% for predicting no change", "least_change_taken_as_resolved": "26%"}, "mean bond length": {"bar": "missed, with an error in a change of 2.7% among films, against a bar of 2% and 22% for predicting no change", "least_change_taken_as_resolved": "4%"}, "mean coordination number": {"bar": "missed, with an error in a change of 13% (15% among films), against a bar of 10% and 69% for predicting no change", "least_change_taken_as_resolved": "17%"}}}, "known_limit": "In the comparison with measurements, five of nine films with much La or Zr had a calculated κ of 1.6 to 1.8 times the measured one, though two of LaLuO₃ had a third too little. So a rise in κ that comes from adding either may not be real.", "atoms_in_the_cell": {"Al": 8, "Hf": 9, "N": 24, "O": 40, "Si": 8, "Zr": 15}, "density_g_per_cm3": 5.773, "youngs_modulus_gpa": 183.414, "mean_coordination": 5.4, "mean_bond_length_angstrom": 2.044, "formation_energy_ev_per_atom": -2.673, "bulk_modulus_gpa": 147.536, "shear_modulus_gpa": 70.936, "failures": [], "structure_from_the_learned_potential": {"cubic_cell_side_angstrom": 10.841, "positions_angstrom": {"Al": [[5.839, 9.828, 9.455], [1.709, 8.609, 3.287], [6.568, 3.873, 3.58], [0.674, 8.749, 0.288], [3.742, 0.221, 6.012], [5.32, 0.944, 3.975], [9.411, 8.834, 2.751], [6.693, 9.05, 5.393]], "Hf": [[4.421, 6.932, 3.428], [1.734, 6.185, 8.889], [4.002, 7.718, 7.121], [8.037, 1.339, 2.871], [1.688, 5.674, 4.852], [7.431, 3.348, 0.252], [1.121, 9.035, 6.428], [6.362, 8.968, 2.081], [4.188, 7.836, 10.709]], "N": [[5.299, 9.715, 0.47], [9.622, 2.445, 3.837], [3.097, 9.452, 6.49], [4.447, 8.725, 8.892], [9.007, 1.782, 1.047], [3.598, 1.02, 10.229], [5.98, 6.779, 9.839], [1.757, 7.967, 8.081], [5.093, 4.893, 3.824], [10.305, 4.762, 1.579], [9.039, 3.563, 6.427], [5.499, 10.642, 5.5], [0.73, 10.602, 8.067], [3.648, 6.48, 5.389], [6.345, 2.553, 9.559], [5.318, 0.368, 8.29], [5.439, 7.042, 1.582], [8.2, 8.79, 1.338], [0.602, 7.545, 4.977], [7.918, 5.49, 0.967], [8.212, 4.83, 3.834], [7.584, 9.282, 9.257], [10.064, 9.759, 10.314], [2.406, 9.319, 10.795]], "O": [[8.991, 1.109, 8.501], [6.589, 2.21, 4.257], [1.593, 5.201, 6.916], [8.878, 7.259, 9.927], [3.919, 3.172, 8.951], [9.462, 10.642, 3.231], [0.358, 8.823, 2.095], [7.326, 5.089, 8.33], [1.458, 4.344, 3.219], [3.723, 1.471, 4.788], [6.154, 7.847, 6.736], [3.381, 9.056, 2.68], [9.089, 3.542, 9.785], [0.83, 1.722, 0.408], [6.792, 1.94, 6.8], [10.526, 4.974, 5.111], [7.583, 10.211, 6.704], [0.505, 6.945, 10.839], [1.332, 1.664, 3.154], [3.037, 3.959, 5.145], [8.301, 8.562, 4.451], [1.41, 10.024, 4.396], [2.951, 6.268, 10.821], [9.087, 7.824, 7.08], [5.262, 4.538, 6.715], [10.504, 5.513, 8.457], [1.115, 4.506, 10.299], [6.529, 10.809, 2.953], [2.858, 1.09, 7.363], [10.176, 10.175, 5.989], [6.882, 2.965, 2.07], [0.902, 2.473, 8.583], [9.501, 6.955, 2.961], [2.302, 6.764, 2.954], [5.779, 8.269, 4.001], [5.677, 4.57, 0.167], [3.712, 6.016, 8.337], [0.614, 1.938, 6.134], [4.262, 1.362, 2.437], [2.744, 3.586, 1.277]], "Si": [[8.632, 8.813, 10.545], [4.857, 1.75, 9.245], [6.325, 6.051, 0.519], [6.317, 0.428, 6.854], [9.278, 3.848, 4.781], [4.392, 4.886, 5.417], [8.93, 5.532, 2.383], [1.243, 1.258, 7.483]], "Zr": [[10.03, 1.06, 10.268], [10.779, 2.763, 2.058], [7.884, 2.993, 8.0], [2.99, 2.794, 3.385], [2.343, 2.793, 10.309], [1.635, 5.436, 1.352], [5.29, 4.812, 8.819], [0.068, 3.969, 7.228], [2.834, 10.085, 8.811], [9.301, 9.994, 7.867], [9.494, 7.067, 5.191], [9.808, 5.47, 10.385], [3.619, 10.646, 1.186], [7.408, 7.221, 8.317], [0.003, 0.596, 4.534]]}}, "structure_relaxed_by_dft": {"cubic_cell_side_angstrom": 10.81, "positions_angstrom": {"Al": [[5.831, 9.782, 9.456], [1.671, 8.577, 3.316], [6.523, 3.847, 3.565], [0.677, 8.734, 0.283], [3.696, 0.21, 5.951], [5.331, 0.948, 3.974], [9.391, 8.829, 2.735], [6.681, 9.027, 5.374]], "Hf": [[4.358, 6.975, 3.408], [1.705, 6.182, 8.85], [4.028, 7.688, 7.115], [8.027, 1.329, 2.865], [1.679, 5.655, 4.832], [7.417, 3.314, 0.257], [1.116, 9.012, 6.425], [6.364, 8.932, 2.087], [4.144, 7.806, 10.707]], "N": [[5.289, 9.689, 0.492], [9.615, 2.449, 3.807], [3.1, 9.411, 6.494], [4.441, 8.688, 8.89], [8.99, 1.778, 1.045], [3.583, 1.024, 10.225], [5.942, 6.732, 9.8], [1.756, 7.976, 8.098], [4.977, 4.776, 3.767], [10.276, 4.751, 1.586], [9.015, 3.533, 6.393], [5.463, 10.587, 5.483], [0.738, 10.582, 8.031], [3.657, 6.459, 5.356], [6.327, 2.547, 9.52], [5.282, 0.347, 8.292], [5.421, 7.009, 1.582], [8.189, 8.785, 1.32], [0.598, 7.551, 4.926], [7.892, 5.456, 0.947], [8.163, 4.832, 3.824], [7.565, 9.244, 9.219], [10.047, 9.729, 10.238], [2.413, 9.298, 10.789]], "O": [[8.956, 1.102, 8.439], [6.616, 2.192, 4.259], [1.561, 5.247, 6.887], [8.854, 7.231, 9.896], [3.905, 3.153, 8.923], [9.455, 10.622, 3.221], [0.356, 8.825, 2.095], [7.328, 5.064, 8.328], [1.443, 4.319, 3.235], [3.747, 1.499, 4.774], [6.151, 7.816, 6.718], [3.396, 8.958, 2.702], [9.07, 3.48, 9.753], [0.841, 1.7, 0.398], [6.711, 1.935, 6.789], [10.488, 4.966, 5.093], [7.552, 10.185, 6.674], [0.489, 6.934, 0.004], [1.378, 1.654, 3.133], [2.988, 3.939, 5.201], [8.27, 8.552, 4.412], [1.477, 10.022, 4.414], [2.916, 6.239, 10.785], [9.082, 7.797, 7.042], [5.281, 4.556, 6.687], [10.46, 5.487, 8.429], [1.074, 4.5, 10.276], [6.523, 10.758, 2.969], [2.86, 1.106, 7.313], [10.157, 10.157, 5.95], [6.874, 2.94, 2.072], [0.899, 2.476, 8.551], [9.465, 6.944, 2.938], [2.247, 6.749, 2.952], [5.764, 8.236, 4.001], [5.639, 4.526, 0.183], [3.685, 5.983, 8.305], [0.618, 1.954, 6.099], [4.285, 1.367, 2.435], [2.7, 3.592, 1.275]], "Si": [[8.62, 8.793, 10.501], [4.843, 1.741, 9.231], [6.29, 6.008, 0.514], [6.263, 0.409, 6.841], [9.232, 3.842, 4.756], [4.37, 4.857, 5.395], [8.898, 5.511, 2.368], [1.246, 1.271, 7.448]], "Zr": [[10.003, 1.081, 10.228], [10.797, 2.759, 2.065], [7.854, 2.954, 7.965], [3.043, 2.844, 3.394], [2.319, 2.817, 10.261], [1.611, 5.435, 1.363], [5.277, 4.796, 8.798], [0.063, 3.969, 7.176], [2.854, 10.066, 8.787], [9.278, 9.973, 7.833], [9.461, 7.038, 5.147], [9.776, 5.44, 10.352], [3.614, 10.637, 1.191], [7.408, 7.187, 8.299], [0.033, 0.618, 4.513]]}}, "run_times": ["melt and quench on the learned potential PET-MAD-S 1.6 (with VASP's single points, to correct its pressure), 6 runs (96 to 104 atoms): 5,432 to 6,965 s each on 4 vCPUs (AMD EPYC).", "r²SCAN+rVV10 relaxation in VASP, 6 runs (96 to 104 atoms): 386 to 757 s each on 16 vCPUs (AMD EPYC).", "r²SCAN response to a field in VASP, 4 runs (96 to 101 atoms): 1,363 to 2,137 s each on 16 vCPUs (AMD EPYC, Intel Xeon).", "r²SCAN+rVV10 force constants in VASP, 4 runs (96 to 101 atoms): 455 to 682 s each on 16 vCPUs (AMD EPYC, Intel Xeon).", "r²SCAN+rVV10 elastic constants in VASP, 6 runs (96 to 104 atoms): 708 to 1,159 s each on 16 vCPUs (AMD EPYC, Intel Xeon).", "HSE06 levels in VASP, 4 runs (96 to 101 atoms): 198 to 301 s each on 16 vCPUs (AMD EPYC, Intel Xeon).", "r²SCAN optical spectrum in VASP, 4 runs (96 to 101 atoms): 498 to 830 s each on 16 vCPUs (AMD EPYC, Intel Xeon)."]}